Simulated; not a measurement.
{"formula": "VNiIr", "space_group": "Cm", "property": "electric field gradients and quadrupole couplings", "method": {"name": "r²SCAN", "program": "our DFT code", "known_error": "These runs use our DFT code's usual PAW data, as the ground state did."}, "notes": ["The gradients are for atoms at rest. Vzz is the tensor's principal value of largest size. A coupling is the size of eQVzz/h, for the isotope's tabulated quadrupole moment Q (Stone, IAEA, INDC(NDS)-0833, 2021). A site's number counts its element's sites in the structure's order.", "Spin–orbit coupling is left out, which can move the gradients at and beside Ir. In our tests it moved some heavy elements' by next to nothing, and Bi's in Bi₂Se₃ by over half.", "The gradients are those of the magnetic state, whose order, uneven filling of the orbitals or slight distortion can give a site a gradient or an asymmetry that the structure's symmetry forbids. Where it makes a site's atoms differ, the largest is given. An NQR line leaves out the hyperfine field of that order, which would split it."], "caution": "Some of these results are doubtful; see the notes after them.", "structure": {"cell": {"a": 8.098, "b": 3.715, "c": 5.22, "beta": 106}, "sites": [["V", "2a", 0, 0, 0], ["V", "2a", 0.3156, 0, 0.6177], ["Ni", "2a", 0.3267, 0, 0.1401], ["Ni", "2a", 0.6589, 0, 0.3046], ["Ir", "2a", 0.6633, 0, 0.8186], ["Ir", "2a", 0.9884, 0, 0.4739]], "relaxed_in": "r²SCAN", "starting_structure": "a calculated one from the Alexandria database"}, "values": {"sites": {"V1": {"Vzz_1e21_V_per_m2": -0.87, "asymmetry": 0.25, "isotope": "51V", "quadrupole_coupling_size_MHz": 1.09, "highest_NQR_line_MHz": 0.233}, "V2": {"Vzz_1e21_V_per_m2": 2.43, "asymmetry": 0.56, "isotope": "51V", "quadrupole_coupling_size_MHz": 3.06, "highest_NQR_line_MHz": 0.634}, "Ni1": {"Vzz_1e21_V_per_m2": 0.88, "asymmetry": 0.61, "isotope": "61Ni", "quadrupole_coupling_size_MHz": 3.45, "highest_NQR_line_MHz": 1.83}, "Ni2": {"Vzz_1e21_V_per_m2": 1.76, "asymmetry": 0.71, "isotope": "61Ni", "quadrupole_coupling_size_MHz": 6.9, "highest_NQR_line_MHz": 3.73}, "Ir1": {"Vzz_1e21_V_per_m2": -4.09, "asymmetry": 0.96, "Vzz_axis": "at 65° to its shortest bond (to Ni)", "isotope": "191Ir", "quadrupole_coupling_size_MHz": 80.8, "highest_NQR_line_MHz": 46.2}, "Ir2": {"Vzz_1e21_V_per_m2": 6.04, "asymmetry": 0.88, "Vzz_axis": "at 14° to its shortest bond (to V)", "isotope": "191Ir", "quadrupole_coupling_size_MHz": 119, "highest_NQR_line_MHz": 66.9}}}, "ground_state": {"method": "r²SCAN", "program": "our DFT code", "energy_above_hull_meV_per_atom": 36, "magnetic_order": "antiferromagnetic", "kind_of_order_is_decided_in_this_method": false}, "notes_on_the_results": {"notes": ["By Löwdin's projections in our DFT code, Ir1's d orbitals hold 7.96 electrons, and dxy + dx²−y² − (dxz + dyz)/2 − dz² is +0.01, with z along the axis of Vzz; Ir2's d orbitals hold 7.97 electrons, and dxy + dx²−y² − (dxz + dyz)/2 − dz² is 0.00, with z along the axis of Vzz. These counts move charge from anions to cations, so they compare only between sites with like neighbours, and to about 0.03 electron. A positive imbalance makes Vzz more positive, but uneven p orbitals, which aren't counted, often outweigh it.", "The gradient at Ir1 and Ir2 is less sure than the known error says.", "The gradient at Ni1 and Ni2 is less sure than the known error says. In our repeats of gradients over 0.3 × 10²¹ V/m² that passed our other checks, our DFT code's and VASP's sizes differed by over a quarter at 17 of 48 sites of Ni, against 4% of the sites of most other elements.", "At V1, V2, Ni1 and Ni2, a coarser mesh of k-points may change the gradient by up to a quarter, or by 0.04 × 10²¹ V/m² where it is small.", "Where the asymmetry is near 1, Vzz's sign and axis say little.", "The remaining notes are on the crystal's structure and ground state.", "The magnetic order is undecided, since the lowest states are too close to rank with confidence. Only some starts reach its moments, and DFT often gives such a metal moments that the real one lacks, so this one's may not be real."]}, "run_times": {"this_property": ["Our DFT code, r²SCAN single point with electric field gradients (12 atoms, 1,152 k-points, spin-polarised): 9.4 min on 16 vCPUs (Intel Xeon).", "Our DFT code, r²SCAN single point with electric field gradients on a coarser k-mesh as a check (12 atoms, 560 k-points, spin-polarised): 2.0 min on 16 vCPUs (Intel Xeon).", "Our DFT code, r²SCAN single point (12 atoms, 640 k-points, spin-polarised): 6.2 min on 16 vCPUs (AMD EPYC).", "Together these used 4.7 vCPU-hours."]}}